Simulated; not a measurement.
{"formula": "C8H4MnO4", "space_group": "P2/c", "property": "one free layer's structure and bands, and the energy to peel it off the crystal", "method": {"name": "r²SCAN+rVV10, with HSE06 for the gap that is marked so", "program": "dft", "known_error": "Layers with moments or a Hubbard U are all but untested against measurement, and in our tests of r²SCAN+rVV10 on others its exfoliation energies lay within the wide scatter of measurements for three crystals and 35% under the one measurement for a fourth, the gaps of 11 monolayers were on average a fifth narrower than tunnelling spectra give on a substrate (which itself narrows them), and the ionisation energies of three dichalcogenides were within 0.15 eV of the usual values on a substrate, so that with the narrow gaps their affinities came out 0.4 to 0.6 eV too large, while wide-gap BN's ionisation energy was 1.5 eV too small. Those tests were all without HSE06."}, "notes": ["The gap is called direct or indirect in the zone of the layer's magnetic cell.", "The layer's values leave out spin–orbit coupling.", "The free layer keeps the order of spins that it has within the crystal, and no other was tried.", "The shortest contact between the crystal's layers is H–H.", "The layer was relaxed with about 14 Å of vacuum between its images, keeping its symmetry, and wasn't tested for distortions or unstable vibrations. Its cell is converged to about 0.3% by its stress, with any steps made between relaxations in fixed cells.", "The space group and the ground state are the bulk crystal's, as are the sizes of the errors in the later notes, though their warnings about the method hold for the layer too.", "The remaining notes are on the crystal's structure and ground state.", "Without a U, the gap in r²SCAN+rVV10 of a compound with moments on an open d shell can be several times too narrow.", "r²SCAN+rVV10 can choose the wrong magnetic order, or give one to a crystal that really has none."], "caution": "Some of these results are doubtful; see the notes after them.", "structure": {"free_layer": {"layer_group_in_its_standard_setting": "p112/a", "cell": {"a": 6.196, "b": 8.626, "gamma": 104.87}, "columns": ["element", "x", "y", "height_Å", "moment_within_its_sphere_μB"], "atoms": [["Mn", 0.25, 0.0, -0.713, 4.12], ["Mn", 0.75, 0.5, -0.713, -4.12], ["Mn", 0.25, 0.5, 0.713, -4.12], ["Mn", 0.75, 0.0, 0.713, 4.12], ["H", 0.2339, 0.6411, -6.554, 0.0], ["H", 0.2661, 0.3589, -6.554, 0.0], ["H", 0.7339, 0.1411, -6.554, 0.0], ["H", 0.7661, 0.8589, -6.554, 0.0], ["H", 0.2172, 0.7785, -4.396, 0.0], ["H", 0.2828, 0.2215, -4.396, 0.0], ["H", 0.7172, 0.2786, -4.396, 0.0], ["H", 0.7828, 0.7215, -4.396, 0.0], ["H", 0.2172, 0.2786, 4.396, 0.0], ["H", 0.2828, 0.7215, 4.396, 0.0], ["H", 0.7172, 0.7785, 4.396, 0.0], ["H", 0.7828, 0.2215, 4.396, 0.0], ["H", 0.2339, 0.1411, 6.554, 0.0], ["H", 0.2661, 0.8589, 6.554, 0.0], ["H", 0.7339, 0.6411, 6.554, 0.0], ["H", 0.7661, 0.3589, 6.554, 0.0], ["C", 0.2407, 0.5785, -5.621, 0.0], ["C", 0.2593, 0.4215, -5.621, 0.0], ["C", 0.7407, 0.0785, -5.621, 0.0], ["C", 0.7593, 0.9215, -5.621, 0.0], ["C", 0.2313, 0.6561, -4.415, 0.0], ["C", 0.2687, 0.3439, -4.415, 0.0], ["C", 0.7313, 0.1561, -4.415, 0.0], ["C", 0.7687, 0.8439, -4.415, 0.0], ["C", 0.2392, 0.5791, -3.195, 0.0], ["C", 0.2608, 0.4209, -3.195, 0.0], ["C", 0.7392, 0.0791, -3.195, 0.0], ["C", 0.7608, 0.9209, -3.195, 0.0], ["C", 0.2118, 0.6729, -1.977, -0.01], ["C", 0.2882, 0.3271, -1.977, -0.01], ["C", 0.7118, 0.1729, -1.977, 0.01], ["C", 0.7882, 0.8271, -1.977, 0.01], ["C", 0.2118, 0.1729, 1.977, 0.01], ["C", 0.2882, 0.8271, 1.977, 0.01], ["C", 0.7118, 0.6729, 1.977, -0.01], ["C", 0.7882, 0.3271, 1.977, -0.01], ["C", 0.2392, 0.0791, 3.195, 0.0], ["C", 0.2608, 0.9209, 3.195, 0.0], ["C", 0.7392, 0.5791, 3.195, 0.0], ["C", 0.7608, 0.4209, 3.195, 0.0], ["C", 0.2313, 0.1561, 4.415, 0.0], ["C", 0.2687, 0.8439, 4.415, 0.0], ["C", 0.7313, 0.6561, 4.415, 0.0], ["C", 0.7687, 0.3439, 4.415, 0.0], ["C", 0.2407, 0.0785, 5.621, 0.0], ["C", 0.2593, 0.9215, 5.621, 0.0], ["C", 0.7407, 0.5785, 5.621, 0.0], ["C", 0.7593, 0.4215, 5.621, 0.0], ["O", 0.2212, 0.1777, -2.064, 0.01], ["O", 0.2788, 0.8223, -2.064, 0.01], ["O", 0.7212, 0.6777, -2.064, -0.01], ["O", 0.7788, 0.3223, -2.064, -0.01], ["O", 0.113, 0.6009, -0.941, -0.02], ["O", 0.387, 0.3991, -0.941, -0.02], ["O", 0.613, 0.1009, -0.941, 0.02], ["O", 0.887, 0.8991, -0.941, 0.02], ["O", 0.113, 0.1009, 0.941, 0.02], ["O", 0.387, 0.8991, 0.941, 0.02], ["O", 0.613, 0.6009, 0.941, -0.02], ["O", 0.887, 0.3991, 0.941, -0.02], ["O", 0.2212, 0.6777, 2.064, -0.01], ["O", 0.2788, 0.3223, 2.064, -0.01], ["O", 0.7212, 0.1777, 2.064, 0.01], ["O", 0.7788, 0.8223, 2.064, 0.01]], "relaxed_in": "r²SCAN+rVV10"}, "bulk_crystal": {"cell": {"a": 4.643, "b": 13.312, "c": 6.166, "beta": 114.97}, "sites": [["Mn", "2e", 0, 0.0548, 0.25], ["H", "4g", 0.2707, 0.492, 0.9076], ["H", "4g", 0.4499, 0.3292, 0.4378], ["C", "4g", 0.1541, 0.4211, 0.8384], ["C", "4g", 0.1568, 0.239, 0.8396], ["C", "4g", 0.3082, 0.3308, 0.9252], ["C", "4g", 0.3441, 0.1477, 0.9603], ["O", "4g", 0.2015, 0.0697, 0.9876], ["O", "4g", 0.3598, 0.1547, 0.4576]], "relaxed_in": "r²SCAN+rVV10", "starting_structure": "a measured one from the Crystallography Open Database"}}, "values": {"exfoliation_energy_meV_per_Å2": 10.0, "exfoliation_energy_meV_per_atom": 8, "layer_band_gap_eV": 1.93, "layer_gap_is_direct": true, "layer_valence_top_at": "Γ", "layer_conduction_bottom_at": "Γ", "layer_band_gap_hse06_eV": 3.46, "layer_ionisation_energy_eV": 3.9, "layer_electron_affinity_eV": 1.97, "layer_magnetic_order": "antiferromagnetic", "layer_thickness_between_outermost_nuclei_Å": 13.11, "layer_strain_when_freed_percent": {"least": -1.0, "greatest": 0.5}, "layer_spacing_in_the_crystal_Å": 13.31, "shortest_contact_between_layers_Å": 1.96}, "ground_state": {"method": "r²SCAN+rVV10", "program": "dft", "energy_above_hull_meV_per_atom": 187, "magnetic_order": "antiferromagnetic"}, "notes_on_the_results": {"notes": ["Where the edges lie is less sure than the gap, since other valleys may come close.", "In HSE06, by the DFT code, at the same positions and without spin–orbit coupling, the layer's gap is 3.46 eV. The crystal's gap in HSE06 is 3.48 eV.", "The cell given is the layer's magnetic one, with 2 times the area of its chemical cell."]}, "run_times": {"this_property": ["r²SCAN+rVV10 single point, 8 runs (68 atoms, spin-polarised): from 22 s to 37 s (both of those: 12 k-points, cell with vacuum) on 16 vCPUs (AMD EPYC), summing to 3.8 min.", "r²SCAN+rVV10 relaxation in a fixed cell, 7 runs (68 atoms, spin-polarised): from 30 s to 46 s (both of those: 12 k-points, cell with vacuum, 5 steps) on 16 vCPUs (AMD EPYC), summing to 4.2 min.", "r²SCAN+rVV10 single point with band energies, 2 runs (68 atoms, 12 k-points, spin-polarised, cell with vacuum): 42 s (bands at 10 k-points) and 1.8 min (bands at 48 k-points) on 16 vCPUs (AMD EPYC).", "HSE06 single point with band energies, 2 runs (68 atoms, spin-polarised): 63 s (6 k-points, bands at 1 k-point, cell with vacuum) and 75 s (12 k-points, bands at 3 k-points) on 32 vCPUs (AMD EPYC).", "Together these used 4.0 vCPU-hours."]}}